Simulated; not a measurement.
{"formula": "K2Pt(NO2)4Cl2", "space_group": "P2_1/c", "property": "effective masses", "method": {"name": "r²SCAN without spin–orbit coupling or phonons, as the bare bands' conductivity masses, averaged over each edge's carriers at 300 K", "program": "The DFT code and BoltzTraP2 26.3.1"}, "notes": ["A carrier's mass is the harmonic mean over directions.", "The distance to the next band is the least at one k-point, among the states within 0.1 eV of the edge.", "Spin–orbit coupling on its heavy atoms can change the masses markedly.", "The remaining notes are on the crystal's structure and ground state.", "A real form can lie above another if it is made at high pressure or temperature. DFT can also misrank two forms, as r²SCAN puts rutile above anatase, and hcp Co above bcc.", "In our tests on compounds of Rh, Ir, Pd, Pt or Au with oxygen or a halogen, the gap in r²SCAN was typically 30 to 50% narrower than HSE06's, which may itself be too wide."], "caution": "Some of these results are doubtful; see the notes after them.", "structure": {"cell": {"a": 7.66, "b": 9.706, "c": 8.693, "beta": 117.67}, "sites": [["K", "4e", 0.3505, 0.0203, 0.7095], ["Pt", "2a", 0, 0, 0], ["N", "4e", 0.1316, -0.0022, 0.2702], ["N", "4e", 0.2006, 0.657, 0.5239], ["Cl", "4e", 0.2318, 0.1643, 0.0168], ["O", "4e", 0.0289, 0.4938, 0.843], ["O", "4e", 0.2026, 0.7412, 0.1066], ["O", "4e", 0.3116, -0.0112, 0.3515], ["O", "4e", 0.3165, 0.64, 0.4649]], "relaxed_in": "r²SCAN", "starting_structure": "a measured one from the Crystallography Open Database"}, "values": {"electron_mass_mₑ": 2.4, "electron_masses_by_direction_mₑ": {"at 4° from a": 1.2, "along b": 4.1, "at 4° from the normal to the ab plane": 4.5}, "electron_density_of_states_mass_mₑ": 2.4, "effective_density_of_conduction_states_at_300_K_per_cm3": 9.3e+19, "conduction_bottom_at": "Γ", "distance_to_the_next_conduction_band_eV": 0.02, "hole_mass_mₑ": 3.7, "hole_masses_by_direction_mₑ": {"at 13° from c": 1.9, "along b": 4.8, "at 13° from the normal to the bc plane": 10}, "hole_density_of_states_mass_mₑ": 3.5, "effective_density_of_valence_states_at_300_K_per_cm3": 1.6e+20, "valence_top_at": "Γ", "distance_to_the_next_valence_band_eV": 0.0}, "ground_state": {"method": "r²SCAN", "program": "dft", "energy_above_hull_meV_per_atom": 29, "magnetic_order": "none"}, "notes_on_the_results": {"notes": ["The remaining notes are on the crystal's structure and ground state.", "The crystal's relaxation moved far from the starting structure.", "Its cell's c ends 8% shorter than in the measured structure from which it began, which is beyond the usual error.", "Started from a learned potential's guess instead, DFT relaxes the crystal into another form, with space group P2_1/c and 16.39 Å³ per atom, which is 17 meV per atom lower.", "Another structure of this formula, one from the Materials Project in space group P2_1/c too but with its atoms arranged differently, lies 17 meV per atom below the crystal."], "on_the_method": {"known_error": "We have no test on bands as narrow as its holes', whose masses depend strongly on the functional, and whose real carriers often hop as small polarons."}}, "run_times": {"this_property": ["r²SCAN single point with band energies, 5 runs (34 atoms, 20 k-points): from 14 s (bands at 32 k-points) to 68 s (bands at 320 k-points) on 16 vCPUs (AMD EPYC), summing to 3.3 min.", "BoltzTraP2, band interpolation and Boltzmann transport (34 atoms, 6 bands, 398 irreducible k-points): 3 s on 4 vCPUs (AMD EPYC).", "Together these used 52 vCPU-minutes."]}}